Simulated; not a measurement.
{"formula": "TiO2", "space_group": "Pbcn", "property": "point defect", "of": {"defect": "Ti vacancy"}, "method": {"name": "HSE06 supercell at one k-point, with the atoms held where r²SCAN left them after a search in PBEsol, and corrected for its size", "program": "VASP 6.6.1, with our DFT code for the band gap and the permittivities, and pydefect 0.10.1 for the correction", "known_error": "This sort of defect wasn't checked systematically, but donors' levels deeper than 0.1 eV were 0.3 eV from measured ones on average, and anion vacancies' 0.5 eV."}, "notes": ["Charges from +2 to −4 were calculated, in a supercell of 96 atoms whose images lie 10.6 Å apart. There, at one mean-value k-point, away from Γ, VASP relaxed 62 defect structures with PBEsol, and then, with r²SCAN, the best at each charge that the defect held. A relaxation stops, often at its first step in the second functional, once it is predicted to gain under 4 meV more in the first or 8 meV in the second, and that gain is counted. One that runs out of steps may have up to 50 meV left. The size correction (after Kumagai and Oba) uses a static permittivity of 31 to 88 by axis.", "Only the nearest neighbours are listed, so longer bonds may be left out.", "In such a compound of Ti, HSE06's gap may be too wide as well as too narrow, and the levels' depths err with it.", "The remaining notes are on the crystal's structure and ground state.", "A real form can lie above another if it is made at high pressure or temperature. DFT can also misrank two forms, as r²SCAN puts rutile above anatase, and hcp Co above bcc.", "In a wide-gap oxide of Ti, V, Nb, Ta, Mo or W, the gap in r²SCAN is typically 0 to 15% below the measured edge of absorption, by our tests."], "caution": "Some of these results are doubtful; see the notes after them.", "values": {"host_band_gap_eV": 4.19, "stable_charges": [2, 1, -4], "transition_levels": [{"charges": "+2/+1", "above_valence_band_eV": 0.18, "below_conduction_band_eV": 4.01}, {"charges": "+1/-4", "above_valence_band_eV": 1.59, "below_conduction_band_eV": 2.6}]}, "structure": {"cell": {"a": 4.545, "b": 5.513, "c": 4.894}, "sites": [["Ti", "4c", 0, 0.1757, 0.25], ["O", "8d", 0.2289, 0.1182, 0.5808]], "relaxed_in": "r²SCAN", "starting_structure": "a measured one from the Crystallography Open Database"}, "ground_state": {"method": "r²SCAN", "program": "our DFT code", "energy_above_hull_meV_per_atom": 8, "magnetic_order": "none"}, "notes_on_the_results": {"notes": ["VASP then ran HSE06 on seven of the defect's structures and on the perfect cell, with the atoms held. Those are the states that were stable in r²SCAN or might become so, and the hybrid hasn't tested any other charge. The valence-band top is the perfect cell's highest level, moved by r²SCAN's step from its k-point to the true top, and the gap of 4.2 eV is HSE06's by our DFT code.", "As the Fermi level rises through the gap, the defect's charge goes from +2 to +1, then −4. (+2/+1) lies 0.18 eV above the valence-band top and 4.01 eV below the conduction-band bottom. (+1/−4) lies 1.59 eV above the valence-band top and 2.60 eV below the conduction-band bottom. It takes more than one electron at once (negative U), and there the charge 0 lies 0.13 eV higher, −1 lies 0.49 eV higher, −2 lies 0.70 eV higher and −3 lies 0.51 eV higher.", "Counting from the valence-band top, the study from r²SCAN's energies, in the same gap, has (+2/+1) at 0.54 eV; (+1/−4) at 1.44 eV.", "At a charge of −4, its 6 nearest O (at first 1.87 to 2.10 Å away) move about 0.15 Å outwards. At a charge of +1, with one unpaired electron and 85% of the atoms' spin on two O, one O atom nearby moves 1.8 Å, into the empty site, and then has 2 O at 1.32 to 1.38 Å. At a charge of +2, one O atom nearby moves 2.1 Å, into the empty site, and then has 2 O at 1.31 Å.", "At a charge of 0, HSE06 leaves a force of 1.8 eV/Å, net of any in the perfect cell, on an atom of a localised state that misses being stable by 0.13 eV, so that state might gain up to some tenths of an eV by relaxing.", "At a charge of −2 or above, the vacancy's holes can bond the anions around it in many ways. So further starting structures brought those anions together, or moved one towards the empty site. The most promising new structures, if any, were also relaxed in r²SCAN, and count where it finds them clearly lower. A still lower one isn't ruled out. That near the valence-band top, and at so high a charge, (+2/+1) may not lie in the gap at all, given the error of the correction for the cell's size.", "The remaining notes are on the crystal's structure and ground state.", "The crystal lies 8 meV per atom above another structure of this formula, a measured one (COD 7206075) in space group I4_1/amd."]}, "run_times": {"this_property": ["Our DFT code, r²SCAN single point (12 atoms, 72 k-points): 7 s on 4 vCPUs (AMD EPYC).", "Our DFT code, HSE06 single point with band energies (12 atoms, 54 k-points, bands at 4 k-points): 35 s on 16 vCPUs (AMD EPYC).", "Our DFT code, r²SCAN single point with band energies (12 atoms, 192 k-points, bands at 4 k-points): 8 s on 4 vCPUs (AMD EPYC).", "Our DFT code, r²SCAN DFPT Γ-point phonons, permittivity and Born charges with their ground state (12 atoms, 72 k-points, further k-points of its own for the field's response): 19 s on 16 vCPUs (AMD EPYC).", "pydefect, finite-size charge corrections, 67 runs: 2 to 6 s each on 4 vCPUs, summing to 2.9 min.", "Its runs, timed or not, include those on the perfect crystal, and the semilocal search for the defect's structures."]}}